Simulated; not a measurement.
{"formula": "KSrFeAmO6", "space_group": "F-43m", "property": "electric field gradients and quadrupole couplings", "method": {"name": "r²SCAN+U (U = 2.5 eV on Fe)", "program": "dft", "known_error": "In our tests on 74 crystals, none a known magnet or with a U, 83 quadrupole couplings lay typically 10% from the measured ones, but small ones can be far off, and in four salts with nearly degenerate d orbitals Fe's Mössbauer splittings were mostly 1.6 to 3 times too large."}, "notes": ["The gradients are for atoms at rest. Vzz is the tensor's principal value of largest size. A coupling is the size of eQVzz/h, for the isotope's tabulated quadrupole moment Q (Stone, IAEA, INDC(NDS)-0833, 2021).", "Spin–orbit coupling is left out, which can move the gradients at and beside Am. In our tests it moved some heavy elements' by next to nothing, and Bi's in Bi₂Se₃ by over half.", "The gradients are those of the magnetic state, whose order, uneven filling of the orbitals or slight distortion can give a site a gradient or an asymmetry that the structure's symmetry forbids. Where it makes a site's atoms differ, the largest is given. An NQR line leaves out the hyperfine field of that order, which would split it.", "The remaining notes are on the crystal's structure and ground state.", "Nearly all the compounds of Am from which the hull is built are copies of like elements' compounds, so a missing competing phase is likelier than usual.", "A partly filled 5f shell has several states in r²SCAN, and a calculation can end in one that is up to 0.1 eV per atom above the lowest, with another gap and another ranking of the magnetic orders. In our tests against measurement, r²SCAN bound trivalent americium too weakly, by about 0.8 eV for each Am atom, and tetravalent by 0.4. So it can make americium divalent where it really isn't.", "The ground state's moments on americium are the spins alone, without the orbital moments that spin–orbit coupling brings. In trivalent americium, the usual kind, the orbital moment cancels the spin, so americium may really have no moment.", "r²SCAN puts the filled 5f levels of americium too high and the empty ones too low, so the real gap may be much wider than r²SCAN's, as it was by 1.5 to 2 eV in our tests of three dioxides.", "r²SCAN+U can choose the wrong magnetic order, or give one to a crystal that really has none."], "caution": "The crystal's structure or ground state is in some doubt; see the notes after the results.", "values": {"sites": {"K": {"Vzz_1e21_V_per_m2": 0.23, "asymmetry": 0.0, "isotope": "39K", "quadrupole_coupling_size_MHz": 0.335, "highest_NQR_line_MHz": 0.168}, "Sr": {"Vzz_1e21_V_per_m2": 0.58, "asymmetry": 0.0, "isotope": "87Sr", "quadrupole_coupling_size_MHz": 4.29, "highest_NQR_line_MHz": 0.715}, "Fe": {"Vzz_1e21_V_per_m2": -5.14, "asymmetry": 0.0}, "Am": {"Vzz_1e21_V_per_m2": null}, "O": {"Vzz_1e21_V_per_m2": 7.54, "asymmetry": 0.62, "Vzz_axis": "along ⟨100⟩ (along its bonds to Am and Fe)", "isotope": "17O", "quadrupole_coupling_size_MHz": 4.66, "highest_NQR_line_MHz": 1.31}}}, "structure": {"cell": {"a": 8.112}, "sites": [["K", "4a", 0, 0, 0], ["Sr", "4b", 0.5, 0.5, 0.5], ["Fe", "4c", 0.25, 0.25, 0.25], ["Am", "4d", 0.75, 0.75, 0.75], ["O", "24g", 0.0051, 0.25, 0.25]], "relaxed_in": "r²SCAN+U (U = 2.5 eV on Fe)", "starting_structure": "a guess, made by putting other elements into another crystal's structure, with its cell estimated from like compounds, by learned potentials and a fit to DFT's volumes"}, "ground_state": {"method": "r²SCAN+U", "program": "dft", "energy_above_hull_meV_per_atom": 45, "magnetic_order": "ferromagnetic"}, "notes_on_the_results": {"notes": ["In 10²¹ V/m², Vzz comes out as −10.8 (asymmetry 0.00) at Am. That isn't given as a value, since the f shell may be partly filled, and this calculation can't be relied on for which of its orbitals are filled.", "By Löwdin's projections, O's p orbital along the axis of Vzz holds 1.49 electrons, and the two across it 1.68 each on average. These counts move charge from anions to cations, so they compare only between sites with like neighbours, and to about 0.03 electron. In our tests an imbalance of under 0.2 electron followed the gradient poorly.", "The remaining notes are on the crystal's structure and ground state.", "A distortion to a lower symmetry strains the crystal by up to 0.4% and shifts atoms by up to 0.06 Å, which is averaged out in the structure that is given.", "The electrons with a U may settle in several states, and this is the lowest that a search found in this cell."]}, "run_times": {"this_property": ["r²SCAN+U single point with electric field gradients (10 atoms, 7×7×7 k-mesh, spin-polarised): 1.8 min on 4 vCPUs (Intel Xeon).", "r²SCAN+U single point (10 atoms, 7×7×7 k-mesh, spin-polarised): 94 s on 4 vCPUs (Intel Xeon).", "Together these used 13 vCPU-minutes."]}}